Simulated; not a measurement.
{"formula": "Ru2MnGa", "space_group": "Fm-3m", "property": "relaxed structure and ground state", "method": {"name": "r²SCAN", "program": "dft", "in_general": "The crystal is relaxed with density functional theory in a plane-wave PAW code, using r²SCAN, a meta-GGA functional, with spin. DFT starts from a learned potential's guess (PET-MAD or PET-OMat) where that lies near the starting structure, and from the starting structure too where the guess goes far. A few collinear magnetic orders are tried wherever a moment survives, and the relaxation keeps the starting symmetry unless such an order lowers it. All this is at 0 K, for perfectly ordered crystals, without zero-point energy, spin–orbit coupling, a Hubbard U or long-range dispersion forces.", "caveats": ["In our tests r²SCAN made most magnetic metals' net moments too large, a few by over half. A weak moment can be several times too large, and even a large one may not be real."]}, "notes": ["In our tests r²SCAN made most magnetic metals' net moments too large, a few by over half. A weak moment can be several times too large, and even a large one may not be real."], "structure": {"cell": {"a": 5.958}, "sites": [["Ru", "8c", 0.25, 0.25, 0.25], ["Mn", "4a", 0, 0, 0], ["Ga", "4b", 0.5, 0.5, 0.5]], "relaxed_in": "r²SCAN", "starting_structure": "a calculated one from the Materials Cloud three-dimensional crystals database, as copied in the data set Massive Atomic Diversity", "before_relaxation": {"space_group": "Fm-3m", "cell": {"a": 5.913}, "sites": [["Ru", "8c", 0.25, 0.25, 0.25], ["Mn", "4a", 0, 0, 0], ["Ga", "4b", 0.5, 0.5, 0.5]]}}, "values": {"volume_Å3_per_atom": 13.22, "density_g_per_cm3": 10.26, "formation_energy_eV_per_atom": -0.337, "cohesive_energy_eV_per_atom": 5.0, "band_gap_eV": 0.0, "magnetic_order": "antiferromagnetic", "net_spin_moment_μB_per_formula_unit": 0.0, "largest_atomic_spin_moment_μB": 3.02}, "notes_on_the_results": {"notes": ["Relaxed Ru₂MnGa: space group Fm-3m, 4 atoms in the primitive cell, 13.22 Å³ per atom, 10.26 g/cm³", "Neighbours: Ru has 4 Ga at 2.58 Å, 4 Mn at 2.58 Å and 6 Ru at 2.98 Å. Mn has 8 Ru at 2.58 Å and 6 Ga at 2.98 Å. Ga has 8 Ru at 2.58 Å and 6 Mn at 2.98 Å.", "Formation energy: −0.337 eV per atom, from hcp Ru (space group P6_3/mmc), antiferromagnetic δ-Mn (space group Im-3m, lower in r²SCAN than its usual form) and α-Ga (space group Cmce).", "Magnetism: antiferromagnetic, with no net moment. Spins are opposed in half of the Mn–Mn pairs at 4.21 Å and in all at 5.96 Å. The spins form alternating (111) layers, 3.4 Å apart. The moments within atomic spheres, whose radii are about 0.4 of each atom's shortest bond and so grow with it, are Ru ±0.06, Mn ±3.02 μB.", "This is the lowest state found from six collinear starts. On the structure relaxed from parallel spins, rougher runs with fewer k-points give the states these energies in meV per Mn, by the share of Mn–Mn pairs that are opposed: this order (half at 4.21 Å and all at 5.96 Å), −48; 2/3 at 4.21 Å and 1/3 at 5.96 Å, −23; 2/3 at 4.21 Å and none at 5.96 Å, −22; parallel, 0. With each relaxed and with the full k-points, this state lies 47 meV per Mn below parallel spins. The list leaves out the state without moments, which lies at +1672.", "Band gap (r²SCAN): none, so it is a metal. The density of states at the Fermi level, averaged over about 0.1 eV, is 0.43 per eV per atom."]}, "run_times": {"this_calculation": ["r²SCAN single point, 2 runs (4 atoms, spin-polarised): 6 s (6×6×6 k-mesh) and 13 s (9×9×9 k-mesh, light settings) on 4 vCPUs.", "r²SCAN relaxation (4 atoms, 9×9×9 k-mesh, spin-polarised, 3 steps): 9 s on 4 vCPUs (AMD EPYC).", "r²SCAN relaxation, 2 runs (spin-polarised): 10 s (4 atoms, 16×16×16 k-mesh, 4 steps) and 10 s (8 atoms, 392 k-points, 5 steps) on 16 vCPUs (AMD EPYC).", "r²SCAN single point, 8 runs: from 7 s (4 atoms, 9×9×9 k-mesh, light settings) to 40 s (16 atoms, 216 k-points, spin-polarised, light settings) on 4 vCPUs, summing to 2.4 min.", "r²SCAN single point with band energies (8 atoms, 864 k-points, bands at 213 k-points, spin-polarised): 10 s on 16 vCPUs (AMD EPYC).", "Together these used 19 vCPU-minutes."]}}